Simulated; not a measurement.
{"formula": "K5USe5", "space_group": "C2/m", "property": "magnetic ordering temperature, exchange couplings and magnons", "method": {"name": "r²SCAN+rVV10 fit to collinear orders' energies, with a classical Monte Carlo", "program": "The DFT code and UppASD 6.0.2", "known_error": "Our tests had too few crystals with such spins to give its error."}, "notes": ["The couplings are from the energies of collinear orders, with the relaxed crystal held. 10 runs were made, in cells of up to 22 atoms. The k-meshes have 12 to 24 points.", "The Curie–Weiss temperature is much rougher than an ordering temperature, and can have the wrong sign where couplings compete.", "With the same couplings, quantum spins S would have mean-field and Curie–Weiss temperatures (S + 1)/S times as large as these classical ones.", "The remaining notes are on the crystal's structure and ground state.", "A partly filled 5f shell has several states in r²SCAN, and a calculation can end in one that is up to 0.1 eV per atom above the lowest, with another gap and another ranking of the magnetic orders.", "The ground state's moments on uranium are the spins alone, without the orbital moments that spin–orbit coupling brings. The real moments on uranium, and their order, may be quite different, or they may vanish.", "r²SCAN puts the filled 5f levels of uranium too high and the empty ones too low, so the real gap may be much wider than r²SCAN's.", "With spin–orbit coupling a gap in r²SCAN+rVV10 is usually too narrow, so it needn't be nearer the real one than the gap without.", "r²SCAN+rVV10 can choose the wrong magnetic order, or give one to a crystal that really has none."], "caution": "Some of these results are doubtful; see the notes after them.", "values": {"neel_temperature_K": null}, "structure": {"cell": {"a": 14.882, "b": 6.091, "c": 8.825, "beta": 109.22}, "sites": [["K", "2a", 0, 0, 0], ["K", "4i", 0.3034, 0, 0.184], ["K", "4i", 0.3251, 0, 0.6546], ["U", "2c", 0, 0, 0.5], ["Se", "2d", 0, 0.5, 0.5], ["Se", "4i", 0.1341, 0, 0.3529], ["Se", "4i", 0.1419, 0, 0.7955]], "relaxed_in": "r²SCAN+rVV10", "starting_structure": "a calculated one from the Alexandria database"}, "ground_state": {"method": "r²SCAN+rVV10", "program": "dft", "energy_above_hull_meV_per_atom": 47, "magnetic_order": "antiferromagnetic"}, "notes_on_the_results": {"notes": ["Because of the f moments of U, none of the figures below is given as a value.", "They are fitted to E = −Σ J e·e over pairs of unit vectors, so a positive J favours parallel spins. There are 3 couplings, out to 8.8 Å, which take in those of longer bonds. Of the couplings, 1 is too small to tell from none, and taken as none. The fit misses the energies by 0.45 meV per spin, where those energies span 9.0 meV per spin. So large a misfit could hide weak couplings that matter, so the results are rough. The spins are U 1.0 μB, as their shares of the net moment when all are parallel. Spin–orbit coupling is left out, and the functional describes the f moments of U badly, so what follows may be far from the truth.", "The chief couplings in meV, each with the first atom's number of such neighbours and how their spins lie: U–U −3.70 (2 at 6.09 Å, opposed), −0.56 (2 at 8.83 Å, opposed).", "All of one atom's couplings add up to: U +8.52 meV. In such a sum each counts as positive where it favours this order. In the model, parallel spins lie 8.5 meV per spin above this order, with the structure held.", "In the model this order is stable against every small turn, so no spiral, canting or other order lies lower.", "In a classical Monte Carlo (UppASD) it orders at 9.8 K, against 33 K in mean field. In one direction its order has next to no stiffness, since its layers or chains are hardly coupled or since couplings cancel, and a lone layer or chain of such spins never quite orders. So the Monte Carlo's figure is only an estimate: the temperature at which the order spreads across the finite sample that was simulated, or across one of its layers. Whether and where the real crystal orders would depend on its anisotropy and on quantum fluctuations, which are left out. The Curie–Weiss temperature is −33 K for these classical spins.", "Magnons, by UppASD's linear spin-wave theory without anisotropy: their band is 17 meV wide, and long waves travel at 15 km/s in the fastest direction. The long waves' speed in the slowest direction couldn't be settled.", "The remaining notes are on the crystal's structure and ground state.", "The ground state's band edges weren't searched for again with spin–orbit coupling, so its gap with that may be too wide."]}, "run_times": {"this_property": ["r²SCAN+rVV10 single point, 10 runs (22 atoms, spin-polarised): from 16 s (15 k-points) to 77 s (18 k-points) on 16 vCPUs (Intel Xeon), summing to 4.7 min.", "UppASD, classical Heisenberg Monte Carlo temperature scan with the model's ground state and spin waves (2 spins and 4 couplings per cell, supercells of some thousands of spins): 23 s on 16 vCPUs (AMD EPYC).", "Together these used 81 vCPU-minutes."]}}